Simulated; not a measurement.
{"formula": "Ta2NbMo3", "space_group": "P4/mmm", "property": "Bader charges", "method": {"name": "r²SCAN, with Bader's analysis of the density", "program": "our DFT code", "known_error": "In our tests on over 100 crystals, our DFT code's and VASP's mean charges of an element differed by 0.01 e in the median, and by about 0.3 e at most, in perchlorates, where our DFT code's match a calculation with all the electrons."}, "notes": ["A Bader charge is not an oxidation state: in a salt it's usually smaller, and in an alloy it also counts how the atoms share the space.", "Our own script averages the atoms' charges, and gives any maximum of the density on a bond between two like atoms of a non-metal or metalloid to those atoms.", "Electrons between the atoms, as in an electride, count as an atom's unless the density has a maximum there.", "The values leave out spin–orbit coupling."], "structure": {"cell": {"a": 3.216, "c": 9.654}, "sites": [["Ta", "2g", 0, 0, 0.3336], ["Nb", "1a", 0, 0, 0], ["Mo", "1d", 0.5, 0.5, 0.5], ["Mo", "2h", 0.5, 0.5, 0.1664]], "relaxed_in": "r²SCAN", "starting_structure": "a calculated one from the Alexandria database"}, "values": {"mean_charges_e": {"Ta": 0.56, "Nb": 0.58, "Mo": -0.56}, "mean_basin_volumes_Å3": {"Ta": 15.6, "Nb": 15.0, "Mo": 17.9}}, "ground_state": {"method": "r²SCAN", "program": "our DFT code", "energy_above_hull_meV_per_atom": 2, "magnetic_order": "none"}, "run_times": {"this_property": ["Our DFT code, r²SCAN single point with Bader charges (6 atoms, 864 k-points): 24 s on 4 vCPUs (AMD EPYC)."]}}